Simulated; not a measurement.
{"formula": "TaFeCo", "space_group": "Imma", "property": "magnetic ground state among collinear orders", "method": {"name": "r²SCAN", "program": "dft", "known_error": "On metals of V to Ni other than oxides and halides in our tests, it told rightly whether a magnet has a net moment or is an antiferromagnet in 82 of 96, made strong magnets' net moments 14% too large on average, and gave moments to 13 of 22 that have no magnetic order. Its competing phases and elements may have used any of our builds. Put on one zero, their energies agreed within 0.13 meV per atom in nine of ten, but about one magnetic run in fifty ended in another state."}, "notes": ["The moments are spins alone, and a site's is that within a sphere whose radius is about 0.4 of its atom's shortest bond.", "The values with spin–orbit coupling rest on a further run, with no atom moved and the spins started along c. All the others leave it out.", "The polarisation is averaged over about 0.1 eV.", "Moments that are too large can reverse the polarisation's sign, as they do in iron.", "r²SCAN puts the magnetic metals Cr, Fe and Co too low in energy beside many of their compounds, so one that has been made can seem unstable, most of all where that element is among its competing phases.", "In our tests r²SCAN made most magnetic metals' net moments too large, a few by over half. A weak moment can be several times too large, and even a large one may not be real."], "caution": "Some of these results are doubtful; see the notes after them.", "values": {"magnetic_order": "ferromagnetic", "kind_of_order_is_decided_in_this_method": false, "net_moment_μB_per_formula_unit": 3.14, "magnetisation_T": 0.93, "site_moments_μB": {"Ta": -0.22, "Fe": 2.38, "Co": 1.3}, "spin_polarisation_at_fermi_level_percent": 18, "with_spin_orbit": {"sizes_of_spin_moments_μB": {"Ta": 0.23, "Fe": 2.36, "Co": 1.28}, "net_spin_moment_μB_per_formula_unit": 3.08}, "without_it_on_the_same_k_points": {"sizes_of_spin_moments_μB": {"Ta": 0.23, "Fe": 2.36, "Co": 1.28}, "net_spin_moment_μB_per_formula_unit": 3.1}, "list_of_orders": [{"order": "parallel spins", "energy_meV_per_magnetic_atom": 0}, {"order": "spins opposed in none of the Fe–Fe pairs at 2.38 Å, 1/4 of the Co–Fe pairs at 2.39 Å and half of the Co–Co pairs at 2.47 Å", "energy_meV_per_magnetic_atom": 12.1}, {"order": "spins opposed in half of the Fe–Fe pairs at 2.38 Å, 1/4 of the Co–Fe pairs at 2.39 Å and half of the Co–Co pairs at 2.47 Å", "energy_meV_per_magnetic_atom": 80}, {"order": "spins opposed in all of the Fe–Fe pairs at 2.38 Å (no moment on Co)", "energy_meV_per_magnetic_atom": 99}]}, "structure": {"cell": {"a": 4.754, "b": 4.941, "c": 6.674}, "sites": [["Ta", "4e", 0, 0.25, 0.6198], ["Fe", "4c", 0.25, 0.25, 0.25], ["Co", "4a", 0, 0, 0]], "relaxed_in": "r²SCAN", "starting_structure": "a calculated one from the Alexandria database"}, "ground_state": {"method": "r²SCAN", "program": "dft", "energy_above_hull_meV_per_atom": 87}, "notes_on_the_results": {"notes": ["By their coarse meshes of k-points, the list's energies can be several meV off.", "The magnetic order is undecided, since the lowest states are too close to rank with confidence. One of them has opposed spins and no net moment, and the values are for another.", "This is the lowest state found from 18 collinear starts. The list's distances and energies, per Fe or Co atom, are from rougher runs with fewer k-points, on the structure relaxed from parallel spins. With the two compared states relaxed and with the full k-points, the best other state lies 2.3 meV per Fe or Co atom higher. The list leaves out further states, from +95 up."]}}